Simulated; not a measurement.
{"formula": "Ba3Ag2Ga2", "space_group": "C2/m", "property": "orbital make-up of the electronic states", "method": {"name": "r²SCAN, with Löwdin's projections of the states", "program": "our DFT code", "known_error": "In our tests on 61 crystals, our DFT code and VASP agreed within 0.05 eV on a centre and 1 point on a share nine times in ten, but another choice of orbitals often changes a share by 10 to 60% of itself, and typically moves a centre by 0.1 eV, or by 0.3 for an early metal's d and 0.7 for a metal's p."}, "notes": ["Our DFT code projects the states on free atoms' orbitals, made orthogonal by Löwdin's method, and our own script averages over energy, so counts and shares are approximate.", "A shell's centre is the mean energy of the middle 80% of its filled states, over all its element's atoms, and its marks are the means around their 10% and 90% points. Its count includes its share of the bonds, so a formally empty shell has one too.", "Energies are from the Fermi level, and states are counted down to −12 eV, or −17 for Ba 5p, Ga 4s and Ga 4p. A shell may have gaps between its marks, so its centre is a mean and needn't be a level. Weight in a distant band can pull a mark far out, and the centre too.", "Densities of states are of both spins, and are converged to about 5%, except beside narrow peaks and in dips. Those at the Fermi level are averaged over about 0.1 eV, so beside a steep edge they take in its tail.", "The rest of the states lies in shells that aren't named, such as most elements' outer s, or in no orbital, as between the atoms. Most metals' empty p shells aren't projected on, so their neighbours' counts and shares take in part of that weight.", "The empty d shell of Ba is projected on for the shares, and not for the counts.", "The d shell of Ba is wide enough to take in part of the neighbours' states, so its weight at the Fermi level can be too high.", "These states are calculated without spin–orbit coupling, which would split Ba 5p."], "values": {"filled_shells": {"Ba 5p": {"electrons_per_atom": 6.0, "centre_eV": -14.22, "lower_mark_eV": -14.4, "upper_mark_eV": -14.0}, "Ag 4d": {"electrons_per_atom": 9.9, "centre_eV": -4.85, "lower_mark_eV": -5.1, "upper_mark_eV": -4.6}, "Ga 4s": {"electrons_per_atom": 1.4, "centre_eV": -6.17, "lower_mark_eV": -7.9, "upper_mark_eV": -2.5}, "Ga 4p": {"electrons_per_atom": 2.8, "centre_eV": -2.06, "lower_mark_eV": -7.3, "upper_mark_eV": -0.4}}, "states_at_the_fermi_level_per_eV_per_atom": 0.84, "mean_states_per_eV_per_atom_in_ranges_from_the_fermi_level": {"−1.5 to 0 eV": 0.54, "−0.3 to 0 eV": 0.64, "0 to 0.3 eV": 0.92, "0 to 1.5 eV": 0.83}, "shares_at_the_fermi_level_percent": {"Ba 5d": 48, "Ga 4p": 29, "Ga 4s": 1, "Ag 4d": 1, "the rest": 21}, "states_at_the_fermi_level_per_eV_per_atom_of_its_element": {"Ba 5d": 0.93, "Ag 4d": 0.029, "Ga 4s": 0.039, "Ga 4p": 0.84}}, "structure": {"cell": {"a": 12.538, "b": 4.463, "c": 9.02, "beta": 112.38}, "sites": [["Ba", "2a", 0, 0, 0], ["Ba", "4i", 0.1795, 0, 0.6439], ["Ag", "4i", 0.4871, 0, 0.6707], ["Ga", "4i", 0.2994, 0, 0.0556]], "relaxed_in": "r²SCAN", "starting_structure": "a calculated one from the Alexandria database"}, "ground_state": {"method": "r²SCAN", "program": "our DFT code", "energy_above_hull_meV_per_atom": 53, "magnetic_order": "none"}, "notes_on_the_results": {"notes": ["Within 1.5 eV of the Fermi level the density of states, per eV and atom and averaged over about 0.1 eV, is highest (1.08) at +0.30 eV. Within 1.5 eV of the Fermi level it is lowest (0.21) at −0.60 eV."]}, "run_times": {"this_property": ["Our DFT code, r²SCAN single point with density of states, 2 runs (7 atoms, 405 k-points, 2,048-point k-mesh for the density of states): 47 to 50 s each on 16 vCPUs (AMD EPYC).", "Of these, the runs added for the analysis of the shells (methods run: r²SCAN) used 13 vCPU-minutes.", "Of these, the runs added for the analysis of the Fermi level (methods run: r²SCAN) used 13 vCPU-minutes.", "A calculation may also rest on runs that weren't added for it."]}}